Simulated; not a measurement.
{"formula": "CeMoO4Cl", "space_group": "Pc", "property": "relaxed structure and ground state", "method": {"name": "r²SCAN+U (U = 1 eV on Ce and 2.7 eV on Mo)", "program": "dft", "in_general": "The crystal is relaxed with density functional theory in a plane-wave PAW code, using r²SCAN+U, with spin. That is r²SCAN, a meta-GGA functional, with Dudarev's U of 1.4 eV on Ti, 1 eV on V, 1 eV on Cr, 1.7 eV on Mn, 2.5 eV on Fe, 2.3 eV on Co, 2.4 eV on Ni, 2.7 eV on Mo, 3 eV on W, 1 eV on Ce and 1 eV on uranium. DFT starts from a learned potential's guess (PET-MAD or PET-OMat) where that lies near the starting structure, and from the starting structure too where the guess goes far. A few collinear magnetic orders are tried wherever a moment survives, and the relaxation keeps the starting symmetry unless such an order, or an order of the orbitals, lowers it. All this is at 0 K, for perfectly ordered crystals, without zero-point energy, spin–orbit coupling or long-range dispersion forces. On Ce and uranium the U acts on the f orbitals. We chose 1 eV since it fits the measured enthalpies of 5 compounds of Ce best. Those of 13 of uranium would fit a little better at 0.5 eV, but a smaller U gives smaller gaps. With each compound left out of the fit, they miss by 0.03 and 0.04 eV per atom on average, and trivalent uranium comes out about 0.1 too low. Of six compounds that the fit never saw, the bromides and iodides miss by 0.04, and the other two by more. The gaps of both metals' compounds come out too narrow: UO₂'s is 1.2 eV against a measured 2.0 to 2.5 (Chen and Kaltsoyannis, J. Phys. Chem. C 126, 11426, 2022), and CeO₂'s 2.3 against 3.25 (Lukens et al., Chemical Science, 2023). A U of 3 eV would make the first 2.7, but hardly widens CeO₂'s, whose f shell is empty. An open f shell's orbitals can order and distort a crystal that is really symmetric, as they strain cubic UO₂ by 2.7%. Such a distortion is averaged out of the printed crystal, as a magnetic order's is, unless it reaches 3% or 0.1 Å. On the other metals the U acts on the d orbitals, made orthogonal to their neighbours' orbitals. Shinagawa et al. fitted the values to oxides' enthalpies and cathodes' voltages (2026, arXiv:2611.35542), and we refitted V's and Fe's to measured enthalpies, since theirs act on other orbitals and are too strong on these. With a U the d or f electrons can settle in several states. So where a magnetic ion's electrons have a choice of orbitals, or a magnet has little or no gap, the DFT code searches for the lowest state within the cell. Where its orbitals have less symmetry than the crystal, the atoms are free to follow. Bonding puts some charge into orbitals that are formally empty, most often under 0.4 of an electron for each orbital and spin, but up to about 0.75 in those that point at the anions around trivalent or tetravalent Mn or Ni. So a d shell's printed occupations add up to more than its ion's count, by about 0.3 for a divalent ion in an oxide, 1 for a trivalent one, 2 for a tetravalent one, and 2 to 4.5 where it is formally empty. In an oxide, an f shell's excess is about 0.2 for Ce³⁺ or U³⁺, 0.9 for Ce⁴⁺, 0.8 for U⁴⁺, 1.7 for U⁵⁺ and 2.6 for U⁶⁺, so from U⁴⁺ up the valence shows in how many orbitals are nearly full, and not in their sum.", "caveats": ["The reference energies of O₂, F₂, Cl₂ and each metal with a U, and most values of U, were fitted to measured formation enthalpies, which may have included this crystal's."]}, "structure": {"cell": {"a": 9.585, "b": 5.846, "c": 7.906, "beta": 90.02}, "sites": [["Ce", "2a", 0, 0.053, 0], ["Ce", "2a", 0.419, 0.4463, 0.2489], ["Mo", "2a", 0.5666, 0.0019, 0.0325], ["Mo", "2a", 0.8526, 0.494, 0.7816], ["O", "2a", 0.4745, 0.2686, 0.5256], ["O", "2a", 0.4811, 0.2619, 0.9672], ["O", "2a", 0.5534, 0.0662, 0.2518], ["O", "2a", 0.6733, 0.5079, 0.2438], ["O", "2a", 0.7459, 0.016, 0.4973], ["O", "2a", 0.8649, 0.4318, 0.0013], ["O", "2a", 0.9391, 0.2311, 0.2757], ["O", "2a", 0.9441, 0.2388, 0.7177], ["Cl", "2a", 0.1876, 0.4852, 0.9961], ["Cl", "2a", 0.2316, 0.0113, 0.2487]], "relaxed_in": "r²SCAN+U (U = 1 eV on Ce and 2.7 eV on Mo)", "starting_structure": "a measured one from the Crystallography Open Database", "before_relaxation": {"space_group": "Pc", "cell": {"a": 9.551, "b": 5.793, "c": 7.95, "beta": 90.01}, "sites": [["Ce", "2a", 0, 0.0497, 0], ["Ce", "2a", 0.414, 0.4504, 0.2494], ["Mo", "2a", 0.5642, 0.002, 0.0349], ["Mo", "2a", 0.8492, 0.4941, 0.7833], ["O", "2a", 0.4694, 0.2714, 0.5238], ["O", "2a", 0.4751, 0.2634, 0.9682], ["O", "2a", 0.5465, 0.0702, 0.2514], ["O", "2a", 0.6711, 0.4984, 0.2404], ["O", "2a", 0.7446, 0.0269, 0.5009], ["O", "2a", 0.8568, 0.4391, 0.0015], ["O", "2a", 0.9351, 0.2304, 0.2746], ["O", "2a", 0.9403, 0.239, 0.7199], ["Cl", "2a", 0.1822, 0.4896, 0.9986], ["Cl", "2a", 0.2301, 0.0092, 0.2474]]}}, "values": {"volume_Å3_per_atom": 15.82, "density_g_per_cm3": 5.03, "formation_energy_eV_per_atom": -2.677, "band_gap_eV": 1.29, "least_direct_gap_eV": 1.29, "magnetic_order": "ferromagnetic", "net_spin_moment_μB_per_formula_unit": 1.0, "largest_atomic_spin_moment_μB": 0.95}, "measured": ["Measured at 297 K: a = 9.551 Å, b = 5.793 Å, c = 7.950 Å and β = 90.01° (Jiao et al., Dalton Transactions, 2023; COD 7714750). The relaxed volume is 0.7% larger. In the measured cell, the relaxed fractional coordinates put every atom within 0.08 Å of its measured place."], "notes_on_the_results": {"notes": ["Relaxed CeMoO₄Cl: space group Pc, 28 atoms in the primitive cell, 15.82 Å³ per atom, 5.03 g/cm³", "Neighbours: Ce1 and Ce2 have 6 O at 2.46 to 2.57 Å and 3 Cl at 2.98 to 3.11 Å [1 more Cl at 3.76 to 3.78 Å]. Mo1 and Mo2 have 5 O (4 at 1.74 to 1.81 and 1 at 2.26 Å) [distorted MoO₅ trigonal bipyramid]. O1, O2, O7 and O8 have 1 Mo at 1.80 to 1.81 Å and 2 Ce at 2.48 to 2.55 Å. O3 and O6 have 2 Mo (1 at 1.78 and 1 at 2.26 Å) (156° apart) and 1 Ce at 2.57 Å. O4 and O5 have 1 Mo at 1.74 Å and 1 Ce at 2.46 to 2.47 Å. Cl1 and Cl2 have 3 Ce at 2.98 to 3.11 Å. The shortest Ce–Mo distance is 3.41 Å and Mo–Mo 3.95 Å.", "DFT ends in this structure both from the starting structure and from a learned potential's guess.", "Formation energy: −2.677 eV per atom, from Ce's fitted energy, Mo's fitted energy, O₂'s fitted energy and Cl₂'s fitted energy.", "Magnetism: undecided, since the lowest states are too close to rank with confidence. One has opposed spins and no net moment, and the results here are for another, which is ferromagnetic, with a net moment of 1.00 μB per formula unit (μ₀M = 0.105 T). The moments within atomic spheres, whose radii are about 0.4 of each atom's shortest bond and so grow with it, are Ce1 0.95, Ce2 0.95 μB.", "This is the lowest state found from 19 collinear starts. On the structure relaxed from parallel spins, rougher runs with fewer k-points give the states these energies in meV per Ce, by the share of pairs that are opposed: parallel, 0; none of Ce1–Ce1 at 4.00 Å, none of Ce2–Ce2 at 4.00 Å, none of Ce1–Ce2 at 5.03 Å and all at 6.34 Å, 0.0; none of Ce1–Ce1 at 4.00 Å, none of Ce2–Ce2 at 4.00 Å, all of Ce1–Ce2 at 5.03 Å and all at 6.34 Å, +0.1; all of Ce1–Ce1 at 4.00 Å, none of Ce2–Ce2 at 4.00 Å, half of Ce1–Ce2 at 5.03 Å and half at 6.34 Å, +0.1. The list leaves out further states, from +0.1 up.", "Occupations of the f and d shells' natural orbitals, out of 1 for each spin, with U = 1 eV on Ce and 2.7 eV on Mo: Ce1, majority 0.99, 0.03, 0.02 × 2, 0.01 × 3 and minority 0.02 × 2, 0.01 × 5; Ce2, majority 0.99, 0.03, 0.02 × 2, 0.01 × 3 and minority 0.02 × 2, 0.01 × 5; Mo1, 0.42, 0.41, 0.39, 0.38, 0.36 in both spins; Mo2, 0.42, 0.41, 0.40, 0.38, 0.36 in both spins.", "These electrons may settle in several states, and this is the lowest that a search found in this cell. The moment on Ce is the spin alone, without the orbital moment, which opposes the spin and is usually larger.", "Band gap (r²SCAN+U): 1.29 eV, direct, at the zone-boundary point k = (0.5, 0, 0). Both edges belong to the majority spin. The conduction bands are as low at Γ, to within 0.01 eV. Here k is in the reciprocal axes of the conventional cell."]}, "run_times": {"this_calculation": ["The learned potential PET-MAD, first guess at the structure, which DFT may not use (28 atoms): 16 s on 4 vCPUs (AMD EPYC).", "r²SCAN+U single point, 23 runs (spin-polarised): from 73 s (28 atoms, 24 k-points) to 22 min (28 atoms, 90 k-points) on 16 vCPUs, summing to 2.3 h.", "r²SCAN+U single point, 7 runs (28 atoms, light settings): from 49 s (12 k-points, spin-polarised) to 4.8 min (16 k-points, spin-polarised) on 4 vCPUs (AMD EPYC), summing to 25 min.", "r²SCAN+U search for the lowest filling of the orbitals, 3 runs (28 atoms, 8 k-points, spin-polarised, light settings): 3.6 to 5.3 min each on 4 vCPUs (AMD EPYC), summing to 13 min.", "r²SCAN+U relaxation, 2 runs (28 atoms, spin-polarised): 12 min (18 k-points, 6 steps) and 32 min (48 k-points, 19 steps) on 16 vCPUs (Intel Xeon).", "r²SCAN+U relaxation, with its SCF unconverged (28 atoms, 18 k-points, spin-polarised, 6 steps): 6.5 min on 16 vCPUs (AMD EPYC).", "r²SCAN+U single point with band energies, 2 runs (28 atoms, 90 k-points, spin-polarised): 5.8 min (bands at 21 k-points) and 6.2 min (bands at 73 k-points) on 16 vCPUs (Intel Xeon).", "Together these used 56 vCPU-hours."]}}